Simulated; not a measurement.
{"formula": "Nb6SnSb", "space_group": "Amm2", "property": "Bader charges", "method": {"name": "r²SCAN, with Bader's analysis of the density", "program": "our DFT code", "known_error": "In our tests on over 100 crystals, our DFT code's and VASP's mean charges of an element differed by 0.01 e in the median, and by about 0.3 e at most, in perchlorates, where our DFT code's match a calculation with all the electrons."}, "notes": ["Sites are numbered by element in the order of the structure's list, and are given only where an element's atoms differ by 0.05 e or more.", "A Bader charge is not an oxidation state: in a salt it's usually smaller, and in an alloy it also counts how the atoms share the space.", "Our own script averages the atoms' charges, and gives any maximum of the density on a bond between two like atoms of a non-metal or metalloid to those atoms.", "Electrons between the atoms, as in an electride, count as an atom's unless the density has a maximum there.", "The values leave out spin–orbit coupling."], "structure": {"cell": {"a": 4.849, "b": 6.272, "c": 9.849}, "sites": [["Nb", "2a", 0, 0, 0], ["Nb", "2b", 0.5, 0, 0.2696], ["Nb", "4d", 0, 0.245, 0.2321], ["Nb", "4e", 0.5, 0.2455, 0.0366], ["Sn", "2a", 0, 0, 0.48], ["Sb", "2b", 0.5, 0, 0.7881]], "relaxed_in": "r²SCAN", "starting_structure": "a calculated one from the Alexandria database"}, "values": {"mean_charges_e": {"Nb": 0.33, "Sn": -0.9, "Sb": -1.07}, "charges_of_unlike_sites_e": {"Nb1": 0.28, "Nb2": 0.28, "Nb3": 0.35, "Nb4": 0.36}, "mean_basin_volumes_Å3": {"Nb": 17.1, "Sn": 22.8, "Sb": 24.1}}, "ground_state": {"method": "r²SCAN", "program": "our DFT code", "energy_above_hull_meV_per_atom": 89, "magnetic_order": "none"}, "notes_on_the_results": {"notes": ["The remaining notes are on the crystal's structure and ground state.", "The crystal lies 89 meV per atom above another structure of this formula, one from OQMD in space group Pm-3."]}, "run_times": {"this_property": ["Our DFT code, r²SCAN single point with Bader charges (8 atoms, 576 k-points): 54 s on 4 vCPUs (Intel Xeon)."]}}